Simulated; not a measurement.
{"formula": "CoSbSe", "space_group": "Pmn2_1", "property": "orbital make-up of the electronic states", "method": {"name": "r²SCAN, with Löwdin's projections of the states", "program": "our DFT code", "known_error": "In our tests on 61 crystals, our DFT code and VASP agreed within 0.05 eV on a centre and 1 point on a share nine times in ten, but another choice of orbitals often changes a share by 10 to 60% of itself, and typically moves a centre by 0.1 eV, or by 0.3 for an early metal's d and 0.7 for a metal's p."}, "notes": ["Our DFT code projects the states on free atoms' orbitals, made orthogonal by Löwdin's method, and our own script averages over energy, so counts and shares are approximate.", "A shell's centre is the mean energy of the middle 80% of its filled states, over all its element's atoms, and its marks are the means around their 10% and 90% points. Its count includes its share of the bonds, so a formally empty shell has one too.", "Energies are from the Fermi level, and states are counted down to −12 eV, or −17 for Sb 5s, Sb 5p and Se 4p. A shell may have gaps between its marks, so its centre is a mean and needn't be a level. Weight in a distant band can pull a mark far out, and the centre too.", "Densities of states are of both spins, and are converged to about 5%, except beside narrow peaks and in dips. Those at the Fermi level are averaged over about 0.1 eV, so beside a steep edge they take in its tail.", "The rest of the states lies in shells that aren't named, such as most elements' outer s, or in no orbital, as between the atoms. Most metals' empty p shells aren't projected on, so their neighbours' counts and shares take in part of that weight.", "These states are calculated without spin–orbit coupling, which would split Sb 5p and Se 4p."], "values": {"filled_shells": {"Co 3d": {"electrons_per_atom": 7.9, "centre_eV": -2.01, "lower_mark_eV": -3.9, "upper_mark_eV": -1.2}, "Sb 5s": {"electrons_per_atom": 1.7, "centre_eV": -9.69, "lower_mark_eV": -11.9, "upper_mark_eV": -5.2}, "Sb 5p": {"electrons_per_atom": 3.1, "centre_eV": -3.77, "lower_mark_eV": -8.2, "upper_mark_eV": -1.4}, "Se 4p": {"electrons_per_atom": 4.5, "centre_eV": -4.27, "lower_mark_eV": -7.0, "upper_mark_eV": -1.6}}, "states_at_the_fermi_level_per_eV_per_atom": 0.11, "mean_states_per_eV_per_atom_in_ranges_from_the_fermi_level": {"−1.5 to 0 eV": 0.66, "−0.3 to 0 eV": 0.095, "0 to 0.3 eV": 0.19, "0 to 1.5 eV": 0.46}, "shares_at_the_fermi_level_percent": {"Co 3d": 56, "Se 4p": 22, "Sb 5p": 12, "Sb 5s": 5, "the rest": 5}, "states_at_the_fermi_level_per_eV_per_atom_of_its_element": {"Co 3d": 0.19, "Sb 5s": 0.016, "Sb 5p": 0.041, "Se 4p": 0.076}}, "structure": {"cell": {"a": 3.717, "b": 5.009, "c": 5.981}, "sites": [["Co", "2a", 0, 0.2342, 0], ["Sb", "2a", 0, 0.4699, 0.3668], ["Se", "2a", 0, 0.0393, 0.6338]], "relaxed_in": "r²SCAN", "starting_structure": "a calculated one from the Open Quantum Materials Database"}, "ground_state": {"method": "r²SCAN", "program": "our DFT code", "energy_above_hull_meV_per_atom": 0, "magnetic_order": "none"}, "notes_on_the_results": {"notes": ["Within 1.5 eV of the Fermi level the density of states, per eV and atom and averaged over about 0.1 eV, is highest (2.56) at the lower end of that range. Within 1.5 eV of the Fermi level it is lowest (0.092) at −0.10 eV."]}, "run_times": {"this_property": ["Our DFT code, r²SCAN single point with density of states (6 atoms, 420 k-points, 2,574-point k-mesh for the density of states): 20 s on 16 vCPUs (AMD EPYC)."]}}